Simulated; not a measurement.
{"formula": "Mg3Ga2S6", "space_group": "R3", "property": "Seebeck coefficient against doping and temperature", "of": {"carriers": "holes"}, "method": {"name": "Boltzmann equation at a constant relaxation time, on r²SCAN's bands with spin–orbit coupling", "program": "The DFT code and BoltzTraP2 26.3.1", "known_error": "In our only tests with gaps over 1 eV in r²SCAN, on three oxides and TiCoSb, whose gaps reach 2.2 eV, it fell short of all 14 measured coefficients, typically by a third."}, "notes": ["BoltzTraP2 interpolated the bands from 119 k-points that symmetry leaves distinct, and misses further points near the edges by about 1 meV.", "Each mass is that of one parabolic band with as many holes and the same conductivity or Seebeck coefficient.", "The values without an axis are for grains of all orientations side by side.", "While one sign of carrier conducts, the coefficient depends on how the relaxation time changes with energy, and not on its length. The second set of values has scattering in proportion to the density of states, which in doped crystals missed measurements by more, nearly always falling short, and sometimes had the wrong sign.", "The highest power factor is sought among the dopings of 10¹⁷ to 10²¹ per cm³ that give the coefficient the carriers' own sign, and leave the Fermi level within 0.5 eV of the gap.", "Doping only moves the Fermi level in the static crystal's bands, which is crude at 10²¹ per cm³. Phonon drag and polarons are left out, and whether the crystal can be so doped or so heated isn't calculated.", "The remaining notes are on the crystal's structure and ground state.", "The gap in r²SCAN is typically 20 to 30% too narrow, by our tests."], "values": {"net_doping_per_cm3": [1e+18, 1e+19, 1e+20, 1e+21], "seebeck_coefficient_microvolt_per_K": {"300 K": [665, 466, 269, 85], "600 K": [723, 525, 326, 129], "900 K": [748, 550, 351, 150]}, "seebeck_coefficient_with_scattering_by_density_of_states_microvolt_per_K": {"300 K": [645, 447, 249, 61], "600 K": [702, 503, 305, 110], "900 K": [734, 536, 338, 141]}, "seebeck_coefficient_by_axis_microvolt_per_K": {"a": {"300 K": [692, 493, 294, 99], "600 K": [739, 541, 342, 138], "900 K": [758, 560, 360, 156]}, "c": {"300 K": [656, 458, 260, 79], "600 K": [717, 518, 320, 125], "900 K": [744, 546, 347, 147]}}, "conductivity_over_relaxation_time_1e18_per_ohm_m_s": {"300 K": [0.013, 0.13, 1.3, 12], "600 K": [0.011, 0.11, 1.1, 9.8], "900 K": [0.0093, 0.093, 0.92, 8.2]}, "conductivity_over_relaxation_time_by_axis_1e18_per_ohm_m_s": {"a": {"300 K": [0.0047, 0.048, 0.49, 5.4], "600 K": [0.0048, 0.048, 0.48, 4.7], "900 K": [0.0043, 0.043, 0.42, 3.9]}, "c": {"300 K": [0.03, 0.3, 2.9, 24], "600 K": [0.024, 0.24, 2.3, 20], "900 K": [0.019, 0.19, 1.9, 17]}}, "fermi_level_below_the_valence_band_top_eV": {"300 K": [-0.15, -0.09, -0.02, 0.08], "600 K": [-0.34, -0.22, -0.1, 0.05], "900 K": [-0.54, -0.37, -0.18, 0.02]}, "conductivity_mass_in_electron_masses": {"300 K": [2.2, 2.2, 2.2, 2.4], "600 K": [2.5, 2.5, 2.6, 2.9], "900 K": [3.0, 3.0, 3.1, 3.5]}, "seebeck_mass_in_electron_masses": {"300 K": [3.8, 3.8, 3.7, 3.0], "600 K": [3.0, 3.0, 2.9, 2.5], "900 K": [2.4, 2.4, 2.4, 2.0]}, "highest_power_factor_over_relaxation_time_1e10_W_per_m_K2_s": {"300 K": 12, "600 K": 19, "900 K": 20}, "doping_at_that_power_factor_per_cm3": {"300 K": 3e+20, "600 K": 5e+20, "900 K": 6e+20}, "seebeck_coefficient_at_that_power_factor_microvolt_per_K": {"300 K": 169, "600 K": 182, "900 K": 194}, "gap_of_these_bands_eV": 2.57}, "structure": {"cell": {"a": 6.847, "c": 18.776}, "sites": [["Mg", "9b", 0.0048, 0.3163, 0], ["Ga", "3a", 0, 0, 0.1697], ["Ga", "3a", 0, 0, 0.5062], ["S", "3a", 0, 0, 0.2916], ["S", "3a", 0, 0, 0.6289], ["S", "3a", 0, 0, 0.9505], ["S", "9b", 0.0366, 0.3352, 0.1314]], "relaxed_in": "r²SCAN", "starting_structure": "a calculated one, made by putting other elements into a structure from the Materials Project or the Crystallography Open Database and relaxing it with the learned potential PET-OMat"}, "ground_state": {"method": "r²SCAN", "program": "dft", "energy_above_hull_meV_per_atom": 54, "magnetic_order": "none"}, "notes_on_the_results": {"notes": ["The bands have a gap of 2.57 eV, against a gap of 2.57 eV without spin–orbit coupling.", "Within 0.3 eV of their top, the valence bands have maxima at Γ (one valley)."]}, "run_times": {"this_property": ["r²SCAN+SOC single point with band energies, 3 runs (11 atoms, 50 k-points): from 8 s (bands at 15 k-points) to 19 s (bands at 97 k-points) on 16 vCPUs (AMD EPYC), summing to 37 s.", "BoltzTraP2, band interpolation and Boltzmann transport (11 atoms, 14 bands, 119 irreducible k-points): 9 s on 4 vCPUs (AMD EPYC).", "BoltzTraP2, band interpolation and search for valleys (11 atoms, 14 bands, 119 irreducible k-points): 3 s on 4 vCPUs (AMD EPYC).", "Together these used 11 vCPU-minutes."]}}